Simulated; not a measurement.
{"formula": "V(PO4)F", "space_group": "P-1", "property": "Bader charges", "method": {"name": "r²SCAN+U (U = 1 eV on V), with Bader's analysis of the density", "program": "our DFT code", "known_error": "In our tests on over 100 crystals, our DFT code's and VASP's mean charges of an element differed by 0.01 e in the median, and by about 0.3 e at most, in perchlorates, where our DFT code's match a calculation with all the electrons."}, "notes": ["Sites are numbered by element in the order of the structure's list, and are given only where an element's atoms differ by 0.05 e or more.", "A Bader charge is not an oxidation state: in a salt it's usually smaller, and in an alloy it also counts how the atoms share the space.", "Our own script averages the atoms' charges, and gives any maximum of the density on a bond between two like atoms of a non-metal or metalloid to those atoms.", "The remaining notes are on the crystal's structure and ground state.", "r²SCAN+U can choose the wrong magnetic order, or give one to a crystal that really has none.", "A U can give moments to a compound with one d electron that really has none, as it does the metal SrVO₃, and VO₂, whose ions really pair."], "structure": {"cell": {"a": 5.107, "b": 5.133, "c": 7.234, "alpha": 108.01, "beta": 109.4, "gamma": 94.69}, "sites": [["V", "1a", 0, 0, 0], ["V", "1h", 0.5, 0.5, 0.5], ["P", "2i", 0.1221, 0.4253, 0.7613], ["O", "2i", 0.1614, 0.2696, 0.9123], ["O", "2i", 0.1745, 0.6616, 0.4092], ["O", "2i", 0.1874, 0.7447, 0.8867], ["O", "2i", 0.3436, 0.3708, 0.6592], ["F", "2i", 0.32, 0.1509, 0.2658]], "relaxed_in": "r²SCAN+U (U = 1 eV on V)", "starting_structure": "a calculated one from the Alexandria database"}, "values": {"mean_charges_e": {"V": 2.37, "P": 3.9, "O": -1.4, "F": -0.68}, "charges_of_unlike_sites_e": {"O1": -1.44, "O2": -1.43, "O3": -1.36, "O4": -1.37}, "mean_basin_volumes_Å3": {"V": 6.7, "P": 2.7, "O": 15.1, "F": 13.3}}, "ground_state": {"method": "r²SCAN+U", "program": "our DFT code", "energy_above_hull_meV_per_atom": 6, "magnetic_order": "ferromagnetic"}, "notes_on_the_results": {"notes": ["The remaining notes are on the crystal's structure and ground state.", "The crystal lies 6 meV per atom above another structure of this formula, one from the Materials Project in space group C2/c."]}, "run_times": {"this_property": ["Our DFT code, r²SCAN+U single point with Bader charges (14 atoms, 336 k-points, spin-polarised): 54 s on 16 vCPUs (AMD EPYC)."]}}